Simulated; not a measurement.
{"formula": "YAuSnTe3", "space_group": "Pnma", "property": "Bader charges", "method": {"name": "r²SCAN+rVV10, with Bader's analysis of the density", "program": "our DFT code", "known_error": "In our tests on over 100 crystals, our DFT code's and VASP's mean charges of an element differed by 0.01 e in the median, and by about 0.3 e at most, in perchlorates, where our DFT code's match a calculation with all the electrons."}, "notes": ["Sites are numbered by element in the order of the structure's list, and are given only where an element's atoms differ by 0.05 e or more.", "A Bader charge is not an oxidation state: in a salt it's usually smaller, and in an alloy it also counts how the atoms share the space.", "Our own script averages the atoms' charges, and gives any maximum of the density on a bond between two like atoms of a non-metal or metalloid to those atoms.", "The values leave out spin–orbit coupling.", "The remaining notes are on the crystal's structure and ground state.", "Without spin–orbit coupling, a narrow gap in r²SCAN+rVV10 of a compound of Sb, Te, Hg or Tl can be too wide as well as too narrow.", "With spin–orbit coupling a gap in r²SCAN+rVV10 is usually too narrow, so it needn't be nearer the real one than the gap without."], "caution": "The crystal's structure or ground state is in some doubt; see the notes after the results.", "structure": {"cell": {"a": 11.193, "b": 4.333, "c": 14.592}, "sites": [["Y", "4c", 0.0304, 0.25, 0.2367], ["Au", "4c", 0.2619, 0.25, 0.7311], ["Sn", "4c", 0.309, 0.25, -0.0014], ["Te", "4c", 0.0439, 0.25, 0.6115], ["Te", "4c", 0.2742, 0.25, 0.3469], ["Te", "4c", 0.4211, 0.25, 0.5952]], "relaxed_in": "r²SCAN+rVV10", "starting_structure": "a calculated one from the Open Quantum Materials Database"}, "values": {"mean_charges_e": {"Y": 1.84, "Au": -0.49, "Sn": 0.8, "Te": -0.72}, "charges_of_unlike_sites_e": {"Te1": -0.86, "Te2": -0.61, "Te3": -0.67}, "mean_basin_volumes_Å3": {"Y": 16.2, "Au": 25.5, "Sn": 25.9, "Te": 36.4}}, "ground_state": {"method": "r²SCAN+rVV10", "program": "our DFT code", "energy_above_hull_meV_per_atom": 61, "magnetic_order": "none"}, "notes_on_the_results": {"notes": ["The remaining notes are on the crystal's structure and ground state.", "The crystal's relaxation moved far from the starting structure.", "The ground state's band edges weren't searched for again with spin–orbit coupling, so its gap with that may be too wide."]}, "run_times": {"this_property": ["Our DFT code, r²SCAN+rVV10 single point with Bader charges (24 atoms, 60 k-points): 42 s on 16 vCPUs (Intel Xeon)."]}}